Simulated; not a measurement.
{"formula": "Cs2Ag2PuTe4", "space_group": "C2/m", "property": "magnetic ordering temperature, exchange couplings and magnons", "method": {"name": "r²SCAN+rVV10 fit to collinear orders' energies, with a classical Monte Carlo", "program": "The DFT code and UppASD 6.0.2", "known_error": "Our tests had too few crystals with such spins to give its error."}, "notes": ["These values belong to the calculated collinear order, which may well not be the real one, and another order would have others.", "The couplings are from the energies of collinear orders, with the relaxed crystal held. 14 runs were made, in cells of up to 36 atoms. The k-meshes have 18 to 40 points.", "The Curie–Weiss temperature is much rougher than an ordering temperature, and can have the wrong sign where couplings compete.", "With the same couplings, quantum spins S would have mean-field and Curie–Weiss temperatures (S + 1)/S times as large as these classical ones.", "The remaining notes are on the crystal's structure and ground state.", "A partly filled 5f shell has several states in r²SCAN, and a calculation can end in one that is up to 0.1 eV per atom above the lowest, with another gap and another ranking of the magnetic orders.", "The ground state's band edges weren't searched for again with spin–orbit coupling, so its gap with that may be too wide. The ground state's two gaps alone don't show whether spin–orbit coupling has inverted the bands.", "r²SCAN+rVV10 can choose the wrong magnetic order, or give one to a crystal that really has none."], "caution": "Some of these results are doubtful; see the notes after them.", "values": {"neel_temperature_K": null}, "structure": {"cell": {"a": 16.488, "b": 4.529, "c": 8.913, "beta": 108.64}, "sites": [["Cs", "4i", 0.1336, 0, 0.5675], ["Ag", "4i", 0.3171, 0, 0.0171], ["Pu", "2a", 0, 0, 0], ["Te", "4i", 0.1926, 0, 0.181], ["Te", "4i", 0.4854, 0, 0.228]], "relaxed_in": "r²SCAN+rVV10", "starting_structure": "a calculated one from the Alexandria database"}, "ground_state": {"method": "r²SCAN+rVV10", "program": "dft", "energy_above_hull_meV_per_atom": 0, "magnetic_order": "antiferromagnetic"}, "notes_on_the_results": {"notes": ["Because of the f moments of Pu, none of the figures below is given as a value.", "They are fitted to E = −Σ J e·e over pairs of unit vectors, so a positive J favours parallel spins. There are 4 couplings, out to 9.1 Å, which take in those of longer bonds. Of the couplings, 1 is too small to tell from none, and taken as none. The fit misses the energies by 1.0 meV per spin, where those energies span 21 meV per spin. So large a misfit could hide weak couplings that matter, so the results are rough. The spins are Pu 4.1 μB, by the orders' net moments. Spin–orbit coupling is left out, and the functional describes the f moments of Pu badly, so what follows may be far from the truth.", "The chief couplings in meV, each with the first atom's number of such neighbours and how their spins lie: Pu–Pu −7.81 (2 at 4.53 Å, opposed), −1.09 (4 at 8.55 Å, half opposed), −4.16 (2 at 9.06 Å, parallel).", "All of one atom's couplings add up to: Pu +7.31 meV. In such a sum each counts as positive where it favours this order. In the model, parallel spins lie 18 meV per spin above this order, with the structure held.", "Cooled in UppASD, the model ends in a spiral or canted state, 3.5 meV per spin below this order. That gain is 48.7% of the cooled state's energy. In that state the Pu–Pu pairs at 4.53 Å that are opposed in this order have a mean cosine of −0.38, and the Pu–Pu pairs at 9.06 Å that are parallel in this order have a mean cosine of −0.71.", "In a classical Monte Carlo (UppASD) the cooled state orders at 16 K, against 55 K in mean field. That state isn't the collinear order that was calculated. In one direction its order has next to no stiffness, since its layers or chains are hardly coupled or since couplings cancel, and a lone layer or chain of such spins never quite orders. So the Monte Carlo's figure is only an estimate: the temperature at which the order spreads across the finite sample that was simulated, or across one of its layers. Whether and where the real crystal orders would depend on its anisotropy and on quantum fluctuations, which are left out. The Curie–Weiss temperature is −109 K for these classical spins.", "The remaining notes are on the crystal's structure and ground state.", "The ground state's moments on plutonium are the spins alone, without the orbital moments that spin–orbit coupling brings. The real moments on plutonium, and their order, may be quite different, or they may vanish.", "In r²SCAN+rVV10, a gap as narrow as this crystal's is often half the real one, or less."]}, "run_times": {"this_property": ["r²SCAN+rVV10 single point, 14 runs (spin-polarised): from 54 s (18 atoms, 40 k-points) to 44 min (36 atoms, 18 k-points) on 16 vCPUs, summing to 88 min.", "UppASD, classical Heisenberg Monte Carlo temperature scan with the model's ground state (2 spins and 8 couplings per cell, supercells of some thousands of spins): 36 s on 16 vCPUs (Intel Xeon).", "Together these used 24 vCPU-hours."]}}